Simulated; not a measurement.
{"subject": "A step of wet etching: the Si–H bond of Si(AsH₂)(SiH₃)(OH)–H, attacked in water by HF₂⁻, with 3 further water molecules", "context": "The cluster is a free molecule that stands for one site of silicon with arsenic, with no lattice to hold it. The etchant is met in buffered and dilute HF. Clusters and etchants are crossed systematically, so this needn't be a workable etch, and one step's rate isn't a film's etch rate.", "cluster_smiles": "O[Si:1]([SiH3])([AsH2])[H:2]", "etchant_smiles": "[F-:3].F", "numbered_atoms": "1 is the centre, 2 leaves it, and 3 or an atom like it attacks. Protons on N, O, S and halogens are free to move, so the names are of the starting forms.", "total_charge": -1, "method": {"search": "A learned potential (OrbMol-v2), with a correction for the solvent that we fitted to DFT, searched at random for the complexes, intermediates and saddles, with protons passing directly or by way of the other molecules. It kept only paths on which the named etchant breaks the named bond, though a water may bind the centre too, and which leave the cluster's other bonds whole. So an attack by another of the molecules, on another bond or on a capping group may be faster. Most of that search ran on a quicker network that we taught to copy the potential, which then refined the lowest. All structures are closed shells, so no path by way of radicals, or of the solid's own electrons and holes, was searched.", "structures_and_vibrations": "B3LYP-D4 in PySCF, in a C-PCM continuum of water with SMD's radii (but at least 2 Å for metals), then converged the lowest candidates, followed each saddle downhill to both its ends by relaxations in short steps, and gave the vibrations, by differences of its forces. Its basis is def2-SVP on H to F, and def2-TZVP on heavier atoms without the main groups' f functions, with diffuse functions on N, chalcogens and halogens. Every structure, vibration and energy here is from DFT or beyond. ", "energies": "Final energies are single points by PySCF, in the def2-TZVPD basis with density fitting, in SMD's continuum of water at 25 °C, with SMD18's radii for Br and I and at least 2 Å for each metal. Elements past Kr have def2's scalar-relativistic core potentials, and there is no other relativity, no spin–orbit coupling and no counterpoise correction. The second continuum is C-PCM, with 1.2 times the van der Waals radii (1.32 Å for H, and at least 2.4 Å for metals) and no surface tensions. The values in a vacuum are on the same structures. There most ions with two or more negative charges don't bind their last electrons, which only the basis holds in. CCSD(T) is a composite estimate of its basis limit in a vacuum, with ωB97M-V's solvation energy added: Hartree–Fock in quadruple zeta, MP2's correlation extrapolated from triple and quadruple zeta (both by PySCF), and Psi4's DLPNO-CCSD(T) less its local MP2 in triple zeta, with its normal cut-offs, but for a tight one on pairs and looser ones on triples. The bases are jun-cc-pV(n+d)Z for H, B to F and Al to Cl, cc-pwCVnZ for the d block, and aug-cc-pwCVnZ less its highest diffuse shell for the heavier p block, with core potentials from Cu on. The d block's outer cores and the heavier p block's d shells are correlated, and other cores are frozen. On 14 small reactions of ours, the local approximation was 0.014 eV (0.6% of their mean size) from canonical CCSD(T) on average, and at most 0.04 eV (3%), and bound every complex a little too weakly.", "charges_and_bond_orders": "Charges, Wiberg's bond orders (both in intrinsic atomic orbitals) and frontier levels are ωB97M-V's in SMD. Atoms are numbered by their lines in that point's own structure, and angles are in degrees.", "free_energies": "A free energy adds to each method's energy the zero-point and thermal terms of a rigid rotor and harmonic oscillator, with Grimme's free-rotor entropy for soft modes, at 1 mol/L. Each state is the lowest arrangement that was found for it, with no symmetry number or entropy of conformers, so values are for one bond. Changes of conformer and of hydrogen bonds, the moves of protons away from an intermediate's centre or within the reactants' and products' complexes, and a metal's uptake of water are all taken to be fast.", "barriers_and_rates": "The barrier is the largest rise in free energy along the path, from the separate reactants, their complex, or any intermediate that is reached before that rise's top. B3LYP-D4, with estimated thermal terms, judges which minima off the path are so reached. But where such a minimum seemed deep enough to raise the barrier, and its way in lay within about 30 kJ/mol of that top, ωB97M-V at 25 °C settles it for all methods. Every method's barrier is along the path that is lowest by ωB97M-V, which needn't be its own lowest. Rates are Eyring's, with no tunnelling or recrossing. The continuum is that of pure water at 25 °C at every temperature, which is a rough stand-in for a hot or concentrated bath, and its own entropy is counted in the energy. Bringing molecules together costs a gas's entropy here, so a barrier from the separate reactants probably grows too fast with temperature, by roughly 15 kJ/mol in 100 K, and these rates give no reliable activation energy."}, "known_errors": "These calculations missed their check against measurements, in every method. On 31 measured rates of molecules in water, ωB97M-V's barriers are 13 kJ/mol (17%) off on average, which is over a hundredfold in rate. It orders 49 of 53 clearly different pairs of molecules' rates rightly, but its differences are about as far off as the measured ones are large. Against 19 etch rates of Si, Ge and their compounds, each taken as one site's barrier, it's 27 kJ/mol (30%) off, and orders only 16 of 21 clear pairs rightly, so it doesn't predict selectivities. Its 22 activation energies are 30 kJ/mol (51%) too low on average. No molecule tested an oxidation, fluoride's attack on Si, or any bond of Si or Ge but Si–O, and nothing tested HfO₂, ZrO₂, a low-k film or any III–V compound but AlN. For Si–Si and Si–H bonds, ωB97M-V's barriers are 4 kJ/mol (5%) off on average against five etch rates of silicon, in baths with no oxidant. In our own tests, three new searches in place of the one, with an earlier and less thorough way of following them up, moved 102 barriers by 4 kJ/mol (6%) on average, 13 of them by over 10, and by at most 26. Converging and vibrating the structures again in a triple-zeta basis on every atom moved 21 smaller cases' barriers by 1.2 kJ/mol (1.4%) on average, and by at most 4. The forces leave out the grid's response. Adding it, on a finer grid, moved 34 structures' free energies by 0.3 kJ/mol on average (0.4% of a typical barrier), and by at most 3.", "separate_reactants": {"about": "The zero of every level is the cluster alone at 1 mol/L, and the etchant together with its waters at 1 mol/L, each in the continuum. The etchant's waters are arranged as in a further search, for forms with fewer hydrogen bonds, whose softer vibrations lower the free energy. ", "cluster": {"centre": "Si2", "centre's_charge": 0.81, "centre's_neighbours": [{"atoms": "Si2–H6", "group": "H, which leaves", "length_ang": 1.491, "bond_order": 0.89, "charge": -0.17}, {"atoms": "Si2–O1", "group": "OH", "length_ang": 1.672, "bond_order": 0.74, "charge": -0.91, "hydrogen_bonds_accepted": 0, "angle_from_the_leaving_atom": 110}, {"atoms": "Si2–Si3", "group": "SiH₃", "length_ang": 2.342, "bond_order": 0.97, "charge": 0.37, "angle_from_the_leaving_atom": 111}, {"atoms": "Si2–As4", "group": "AsH₂", "length_ang": 2.384, "bond_order": 0.96, "charge": -0.08, "angle_from_the_leaving_atom": 106}], "highest_filled_eV": -8.838, "lowest_empty_eV": 0.883}, "etchant_with_its_waters": {"molecules": "HF₂⁻ + 3 H₂O", "highest_filled_eV": -11.33, "imaginary_modes_counted_as_real_per_cm": ["52i"]}}, "mechanism": "associative: the centre takes a new group, and the bond breaks afterwards", "lowest_path_found": [{"point": "the reactants' complex", "molecules": "AsSi₂H₇O + HF₂⁻ + 3 H₂O", "free_energy_at_25_C_kJ_per_mol": {"ωB97M-V": 27.3, "PBE0-D3(BJ)": 22.2, "r²SCAN-D4": 17.8, "LC-ωPBE-D3(BJ)": 31.1, "ωB97M-V in C-PCM": 25.8}, "energy_without_thermal_terms_by_ωB97M-V_kJ_per_mol": -45.1, "centre": "Si2", "centre's_charge": 0.81, "centre's_neighbours": [{"atoms": "Si2–H5", "group": "H, which leaves", "length_ang": 1.486, "bond_order": 0.92, "charge": -0.15}, {"atoms": "Si2–O1", "group": "OH", "length_ang": 1.663, "bond_order": 0.75, "charge": -0.9, "hydrogen_bonds_accepted": 1, "angle_from_the_leaving_atom": 105}, {"atoms": "Si2–Si3", "group": "SiH₃", "length_ang": 2.348, "bond_order": 0.95, "charge": 0.35, "angle_from_the_leaving_atom": 111}, {"atoms": "Si2–As4", "group": "AsH₂", "length_ang": 2.388, "bond_order": 0.94, "charge": -0.09, "angle_from_the_leaving_atom": 107}]}, {"point": "saddle 1", "what": "Between the two ends of its descents, Si2–F6 forms.", "unstable_mode_per_cm": "103i", "that_mode_mostly_changes": ["Si2–F6"], "free_energy_at_25_C_kJ_per_mol": {"ωB97M-V": 57.8, "PBE0-D3(BJ)": 60.5, "r²SCAN-D4": 50.4, "LC-ωPBE-D3(BJ)": 64.5, "ωB97M-V in C-PCM": 52.9}, "energy_without_thermal_terms_by_ωB97M-V_kJ_per_mol": -19.7, "centre": "Si2", "centre's_charge": 0.88, "centre's_neighbours": [{"atoms": "Si2–H5", "group": "H, which leaves", "length_ang": 1.485, "bond_order": 0.88, "charge": -0.18}, {"atoms": "Si2–O1", "group": "OH", "length_ang": 1.694, "bond_order": 0.7, "charge": -0.88, "hydrogen_bonds_accepted": 1, "angle_from_the_leaving_atom": 117}, {"atoms": "Si2–Si3", "group": "SiH₃", "length_ang": 2.342, "bond_order": 0.94, "charge": 0.36, "angle_from_the_leaving_atom": 118}, {"atoms": "Si2–As4", "group": "AsH₂", "length_ang": 2.441, "bond_order": 0.83, "charge": -0.21, "angle_from_the_leaving_atom": 97}, {"atoms": "Si2–F6", "group": "F", "length_ang": 2.149, "bond_order": 0.21, "charge": -0.66, "hydrogen_bonds_accepted": 2, "angle_from_the_leaving_atom": 81}]}, {"point": "intermediate 1", "what": "an adduct", "molecules": "AsSi₂H₇OF⁻ + HF + 3 H₂O", "free_energy_at_25_C_kJ_per_mol": {"ωB97M-V": 41.1, "PBE0-D3(BJ)": 41.3, "r²SCAN-D4": 35.7, "LC-ωPBE-D3(BJ)": 46.7, "ωB97M-V in C-PCM": 30.4}, "energy_without_thermal_terms_by_ωB97M-V_kJ_per_mol": -36.9, "centre": "Si2", "centre's_charge": 1.0, "centre's_neighbours": [{"atoms": "Si2–H5", "group": "H, which leaves", "length_ang": 1.491, "bond_order": 0.87, "charge": -0.2}, {"atoms": "Si2–O1", "group": "OH", "length_ang": 1.708, "bond_order": 0.67, "charge": -0.88, "hydrogen_bonds_accepted": 1, "angle_from_the_leaving_atom": 120}, {"atoms": "Si2–Si3", "group": "SiH₃", "length_ang": 2.351, "bond_order": 0.92, "charge": 0.29, "angle_from_the_leaving_atom": 120}, {"atoms": "Si2–As4", "group": "AsH₂", "length_ang": 2.544, "bond_order": 0.69, "charge": -0.31, "angle_from_the_leaving_atom": 89}, {"atoms": "Si2–F7", "group": "F", "length_ang": 1.811, "bond_order": 0.38, "charge": -0.65, "hydrogen_bonds_accepted": 1, "angle_from_the_leaving_atom": 89}]}, {"point": "saddle 2", "what": "Between the two ends of its descents, Si2–H5 breaks and H17 moves from F7 to H5.", "unstable_mode_per_cm": "316i", "that_mode_mostly_changes": ["Si2–H5", "H5–H17", "F7–H17"], "free_energy_at_25_C_kJ_per_mol": {"ωB97M-V": 66.9, "PBE0-D3(BJ)": 61.0, "r²SCAN-D4": 47.0, "LC-ωPBE-D3(BJ)": 74.4, "ωB97M-V in C-PCM": 60.5}, "energy_without_thermal_terms_by_ωB97M-V_kJ_per_mol": -3.5, "centre": "Si2", "centre's_charge": 1.08, "centre's_neighbours": [{"atoms": "Si2–H5", "group": "H, which leaves", "length_ang": 1.811, "bond_order": 0.38, "charge": -0.32}, {"atoms": "Si2–O1", "group": "OH", "length_ang": 1.681, "bond_order": 0.7, "charge": -0.89, "hydrogen_bonds_accepted": 1, "angle_from_the_leaving_atom": 89}, {"atoms": "Si2–Si3", "group": "SiH₃", "length_ang": 2.34, "bond_order": 0.92, "charge": 0.33, "angle_from_the_leaving_atom": 78}, {"atoms": "Si2–As4", "group": "AsH₂", "length_ang": 2.387, "bond_order": 0.9, "charge": -0.13, "angle_from_the_leaving_atom": 85}, {"atoms": "Si2–F6", "group": "F", "length_ang": 1.705, "bond_order": 0.47, "charge": -0.65, "hydrogen_bonds_accepted": 0, "angle_from_the_leaving_atom": 177}], "other_changing_bonds": [{"atoms": "H5–H17", "length_ang": 1.07, "bond_order": 0.34}, {"atoms": "F7–H17", "length_ang": 1.09, "bond_order": 0.46}]}, {"point": "the products' complex", "molecules": "AsSi₂H₆OF + F⁻ + H₂ + 3 H₂O", "free_energy_at_25_C_kJ_per_mol": {"ωB97M-V": -57.5, "PBE0-D3(BJ)": -49.6, "r²SCAN-D4": -66.0, "LC-ωPBE-D3(BJ)": -48.2, "ωB97M-V in C-PCM": -60.3}, "energy_without_thermal_terms_by_ωB97M-V_kJ_per_mol": -105.6, "centre": "Si2", "centre's_charge": 1.2, "centre's_neighbours": [{"atoms": "Si2–H5", "group": "H₂, which leaves", "length_ang": 4.365, "bond_order": 0, "charge": 0.0}, {"atoms": "Si2–O1", "group": "OH", "length_ang": 1.626, "bond_order": 0.85, "charge": -0.94, "hydrogen_bonds_accepted": 0}, {"atoms": "Si2–Si3", "group": "SiH₃", "length_ang": 2.348, "bond_order": 0.93, "charge": 0.35}, {"atoms": "Si2–As4", "group": "AsH₂", "length_ang": 2.376, "bond_order": 0.92, "charge": -0.1}, {"atoms": "Si2–F6", "group": "F", "length_ang": 1.651, "bond_order": 0.57, "charge": -0.59, "hydrogen_bonds_accepted": 0}], "imaginary_modes_counted_as_real_per_cm": ["64i", "12i"]}], "barrier": {"at_25_C_kJ_per_mol": {"ωB97M-V": 66.9, "PBE0-D3(BJ)": 61.0, "r²SCAN-D4": 50.4, "LC-ωPBE-D3(BJ)": 74.4, "ωB97M-V in C-PCM": 60.5}, "range_over_the_methods_kJ_per_mol": 24.0, "that_range_as_percent_of_ωB97M-V's_barrier": 36, "by_ωB97M-V_it_runs": "from the separate reactants to saddle 2", "its_parts_by_ωB97M-V_kJ_per_mol": {"energy_in_a_vacuum": -74.7, "the_continuum": 71.2, "zero_point_energy": 5.4, "thermal_enthalpy": -6.4, "minus_T_times_entropy": 71.3}, "the_same_rise_by_the_structures'_B3LYP-D4_kJ_per_mol": 81.2}, "rates": [{"celsius": 25, "barrier_by_ωB97M-V_kJ_per_mol": 66.9, "log10_of_the_rate_per_second_with_1_mol_per_L_of_etchant": {"ωB97M-V": 1.1, "PBE0-D3(BJ)": 2.1, "r²SCAN-D4": 4.0, "LC-ωPBE-D3(BJ)": -0.2, "ωB97M-V in C-PCM": 2.2}, "log10_of_the_dilute_rate_constant_from_the_separate_reactants_by_ωB97M-V_L_per_mol_s": 1.1}, {"celsius": 80, "barrier_by_ωB97M-V_kJ_per_mol": 79.3, "log10_of_the_rate_per_second_with_1_mol_per_L_of_etchant": {"ωB97M-V": 1.1, "PBE0-D3(BJ)": 2.0, "r²SCAN-D4": 3.6, "LC-ωPBE-D3(BJ)": 0.0, "ωB97M-V in C-PCM": 2.1}}], "net_reaction": {"about": "That bond's reaction with the neutral reagent, between separate molecules in the continuum with no explicit water, each at 1 mol/L but for water, which is pure. Against eight measured equilibria, ωB97M-V's net reactions are 28 kJ/mol (109%) too favourable for the four in which HF replaces a borate's OH, and 6 (47%) off on average for the rest. Against the NBS tables (Wagman et al., J. Phys. Chem. Ref. Data 11, Suppl. 2, 1982), ωB97M-V in SMD hydrates a lone HF 14 kJ/mol (43%) too weakly, and a water 4 kJ/mol (16%) too strongly, which by itself makes the side with HF too high.", "smiles": "F + O[SiH]([SiH3])[AsH2] >> O[Si](F)([SiH3])[AsH2] + [H][H]", "free_energy_at_25_C_kJ_per_mol": {"ωB97M-V": -113.5, "PBE0-D3(BJ)": -103.0, "r²SCAN-D4": -119.3, "LC-ωPBE-D3(BJ)": -107.2, "CCSD(T)": -110.7, "ωB97M-V in C-PCM": -117.2}, "energy_without_thermal_terms_by_ωB97M-V_kJ_per_mol": -109.7}, "starts_in_the_search": 9517, "series": ["Si(SiH₃)(OH)R–H, in which what changes is the group R on the centre", "Si(AsH₂)(SiH₃)(OH)–H with each etchant"], "structures_ang": {"the separate cluster": ["O 1.870 1.050 0.002", "Si 0.377 0.521 -0.535", "Si -0.984 0.382 1.365", "As 0.596 -1.559 -1.680", "H 2.586 1.131 -0.648", "H -0.181 1.488 -1.523", "H -1.106 1.683 2.079", "H -0.428 -0.624 2.308", "H -2.342 -0.058 0.949", "H -0.911 -1.631 -1.917", "H 0.523 -2.383 -0.398"], "the reactants' complex": ["O -0.456 1.184 0.462", "Si -1.235 0.093 1.447", "Si -3.427 -0.314 0.709", "As 0.002 -1.943 1.606", "H -1.231 0.707 2.801", "F -0.262 0.649 -2.067", "F 1.041 -1.249 -2.188", "O 2.925 -1.057 -0.223", "O 1.791 2.501 -2.096", "O 2.336 1.578 0.536", "H -0.424 0.989 -0.516", "H -3.388 -0.936 -0.643", "H -4.097 -1.262 1.640", "H -4.249 0.925 0.627", "H -1.022 -2.552 2.561", "H -0.648 -2.557 0.370", "H 0.429 -0.381 -2.143", "H 2.532 -1.549 0.518", "H 2.270 -1.160 -0.949", "H 1.026 1.899 -2.208", "H 2.105 2.278 -1.193", "H 2.616 0.664 0.298", "H 1.365 1.494 0.651"], "saddle 1": ["O 1.015 0.660 -0.486", "Si -0.114 1.204 0.654", "Si -2.156 2.016 -0.155", "As 1.197 3.162 1.291", "H -0.093 0.544 1.985", "F -1.115 -0.629 0.150", "F 0.422 -3.766 -1.482", "O 0.498 -2.621 0.621", "O 2.810 -1.137 0.691", "O -1.242 -1.593 -2.355", "H 0.674 -0.058 -1.043", "H -2.250 3.502 -0.129", "H -3.309 1.493 0.631", "H -2.345 1.591 -1.571", "H 0.106 3.704 2.215", "H 0.765 4.051 0.128", "H 0.479 -3.283 -0.560", "H -0.155 -1.872 0.511", "H 1.376 -2.171 0.716", "H 3.074 -0.838 1.575", "H 2.329 -0.375 0.297", "H -1.270 -1.194 -1.455", "H -0.696 -2.391 -2.230"], "intermediate 1": ["O 0.774 -1.751 0.892", "Si -0.916 -1.516 0.808", "Si -1.810 0.297 -0.391", "As -0.929 -3.053 -1.219", "H -1.832 -2.466 1.502", "F 0.778 3.440 -1.618", "F -0.815 -0.550 2.337", "O 2.082 -0.659 -1.245", "O 1.915 1.851 -0.192", "O 0.679 1.691 2.235", "H 1.181 -1.326 1.663", "H -0.938 0.634 -1.550", "H -3.137 -0.091 -0.951", "H -2.026 1.568 0.366", "H -2.420 -2.891 -1.518", "H -0.525 -2.066 -2.317", "H 0.099 0.900 2.316", "H 1.640 -1.140 -0.502", "H 1.478 -0.774 -1.995", "H 1.957 0.946 -0.600", "H 1.239 2.759 -1.019", "H 1.446 1.748 0.677", "H 0.079 2.448 2.320"], "saddle 2": ["O -0.200 1.186 0.512", "Si 0.115 -0.330 1.167", "Si -1.200 -1.105 2.940", "As 1.345 -1.786 -0.270", "H -1.335 -0.976 0.295", "F 1.444 0.253 2.061", "F -2.263 -1.271 -1.632", "O 1.397 0.880 -2.736", "O 2.015 2.439 -0.518", "O -1.286 1.285 -2.024", "H -0.730 1.210 -0.322", "H -0.604 -0.993 4.305", "H -2.500 -0.374 2.968", "H -1.509 -2.544 2.707", "H 2.437 -2.186 0.717", "H 0.486 -3.009 0.011", "H -1.788 -1.139 -0.660", "H 1.708 1.473 -2.010", "H 1.515 -0.014 -2.368", "H 1.825 3.381 -0.639", "H 1.225 2.075 -0.047", "H -0.383 1.138 -2.390", "H -1.714 0.406 -2.067"], "the products' complex": ["O 0.615 1.577 0.239", "Si 0.465 0.411 1.361", "Si 1.694 1.022 3.267", "As 0.920 -1.752 0.488", "H 2.767 0.072 -2.332", "F -1.124 0.333 1.805", "F -0.667 1.330 -1.875", "O -0.404 -1.098 -2.812", "O -3.003 -1.668 -1.837", "O -2.929 0.872 -0.605", "H 0.124 1.484 -0.657", "H 1.299 2.365 3.771", "H 1.475 0.019 4.342", "H 3.140 1.043 2.921", "H 2.423 -1.557 0.660", "H 0.758 -2.407 1.856", "H 2.719 0.237 -1.590", "H 0.127 -1.556 -2.139", "H -0.465 -0.162 -2.475", "H -2.112 -1.586 -2.243", "H -3.094 -0.818 -1.351", "H -2.631 0.743 0.309", "H -2.096 1.095 -1.102"]}, "run_times": ["search by a learned potential (OrbMol-v2) plus a model of solvation, 4 runs (11 to 23 atoms): 32 to 1,545 s each on 16 vCPUs (AMD EPYC).", "convergence of saddles, with the descents to their ends, by B3LYP-D4 in C-PCM water, in PySCF, 2 runs (23 atoms): 580 to 726 s each on 8 vCPUs (AMD EPYC).", "relaxation of the lowest candidates by B3LYP-D4 in C-PCM water, in PySCF, 3 runs (23 atoms): 342 to 495 s each on 8 vCPUs (AMD EPYC, Intel Xeon).", "vibrations by B3LYP-D4 in C-PCM water, in PySCF, 5 runs (23 atoms): 445 to 706 s each on 16 vCPUs (AMD EPYC, Intel Xeon).", "relaxation of the lowest candidates by B3LYP-D4 in C-PCM water, in PySCF, 5 runs (2 to 12 atoms): 12 to 139 s each on 4 vCPUs (AMD EPYC).", "vibrations by B3LYP-D4 in C-PCM water, in PySCF, 5 runs (2 to 12 atoms): 4 to 224 s each on 4 vCPUs (AMD EPYC).", "search by a learned potential (OrbMol-v2) plus a model of solvation, 2 runs (2 atoms): 11 to 13 s each on 4 vCPUs (AMD EPYC).", "def2-TZVPD single points in PySCF, in four functionals in SMD water, and in ωB97M-V also in C-PCM and a vacuum, 10 runs (2 to 23 atoms): 5 to 559 s each on 4 vCPUs (AMD EPYC, Intel Xeon)."]}